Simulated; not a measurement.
{"series": "Interstitial Li at the dislocations of InP", "what_changes": "the dislocation", "about": "These values are gathered from the members' own records, and the series may have further members that aren't given here. A pair of members is compared in the methods that have both. The methods disagree on it if two put it in opposite orders, each by more than any stated margin, and it's otherwise too close to tell if one is within that margin. Signs are counted likewise. A percentage is null where the mean size is within the margin. Agreement between methods doesn't show that they're right.", "quantities": [{"quantity": "the binding energy at the best place found, with the Fermi level at mid-gap unless a note says otherwise, in eV (positive for attraction)", "methods_and_checks": ["Plane-wave PAW DFT, on periodic arrays of dislocations 1 to 4 nm apart. r²SCAN relaxed the structures, and the other methods are single points. This kind of calculation missed its small check against measurements. In Si, r²SCAN binds neutral O 44% and neutral B 90% more strongly than measured, and neutral Au 53% more weakly, though measurements average over sites. A weaker check of sites, mostly against images of nitride alloys, passed with 9 of 10: in eight cases in GaN, AlN and diamond (four from one experiment) r²SCAN puts the solute on the observed side of the core, as its size alone would, and in GaN it picks the dislocation that gathers more Al, but not the one that gathers more Mg. Binding energies in other hosts, and the charge levels, are unchecked."], "members": [{"member": "30° Shockley partial (In core)", "note": "Its charge is +1 at the core and +1 in the perfect crystal. Its Fermi level is 65% of the way up the gap. Its record lists doubts.", "HSE06": 0.33}, {"member": "30° Shockley partial (P core)", "note": "Its charge is +1 at the core and +1 in the perfect crystal. Its record lists doubts.", "r²SCAN": -0.04, "HSE06": -0.05, "dielectric-dependent r²SCAN hybrid": -0.05}, {"member": "90° Shockley partial (In core; double period)", "note": "Its charge is +1 at the core and +1 in the perfect crystal. Its Fermi level is 64% of the way up the gap. Its record lists doubts."}, {"member": "90° Shockley partial (P core; double period)", "note": "Its charge is +1 at the core and +1 in the perfect crystal. Its record lists doubts.", "r²SCAN": -0.1, "HSE06": -0.11, "dielectric-dependent r²SCAN hybrid": -0.1}, {"member": "perfect 60° dislocation (In core)", "note": "Its charge is +1 at the core and +1 in the perfect crystal. Its record lists doubts.", "r²SCAN": -0.01, "HSE06": -0.01, "dielectric-dependent r²SCAN hybrid": -0.01}, {"member": "perfect 60° dislocation (P core)", "note": "Its charge is +1 at the core and +1 in the perfect crystal. Its Fermi level is 63% of the way up the gap. Its record lists doubts.", "r²SCAN": 0.53, "HSE06": 0.53, "dielectric-dependent r²SCAN hybrid": 0.54}, {"member": "Lomer edge dislocation (In core)", "note": "Its charge is +1 at the core and +1 in the perfect crystal. Its record lists doubts.", "HSE06": 0.5}, {"member": "Lomer edge dislocation (P core)", "note": "Its charge is +1 at the core and +1 in the perfect crystal. Its record lists other doubts.", "r²SCAN": -0.02, "HSE06": -0.02, "dielectric-dependent r²SCAN hybrid": -0.02}, {"member": "perfect screw dislocation (glide set)", "note": "Its charge is +1 at the core and +1 in the perfect crystal.", "r²SCAN": 0.28, "HSE06": 0.26, "dielectric-dependent r²SCAN hybrid": 0.27}]}]}